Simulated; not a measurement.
{"film": "Ru", "face": "Ru(0001)", "precursor": "Ru(MeCp)2", "co_reactants": ["NH3", "H2"], "abbreviations": {"MeCpH": "1-methylcyclopentadiene, C6H8", "MeCp": "methylcyclopentadienyl, C6H7"}, "about": "A calculated cycle of thermal atomic layer deposition (ALD), in growth on one face of the film itself, so it says nothing of nucleation on another material. Its values are calculated, and use a measurement only where they say so. The precursor and the process may never have been tried, and volatility wasn't calculated. * marks an adsorbed species, (g) a gas and (s) a solid. Formulas show which atoms are joined, and no multiple bonds.", "caveat": "In rev-vdW-DF2's tests of this slab with Cl, CO and an adatom, a finer k-mesh than the energies' moved an energy of adsorption by up to 0.01 eV (0.5%), a wider cell (where the site was the same) by 0.01 eV (0.6%), and more held layers by 0.07 eV (3.3%), where the percentages are of those energies' mean size.", "series": ["Thermal ALD on Ru(0001) with NH3 and then H2, in which the metal's precursor changes", "Thermal ALD on Ru(0001) from Ru(MeCp)2, in which the co-reactant changes", "Thermal ALD from Ru(MeCp)2 and NH3 and then H2, in which the film or its face changes"], "conditions": "Ru(MeCp)2 at 10 Pa for 2 s, then NH3 at 100 Pa for 10 s, then H2 at 100 Pa for 10 s, each followed by 5 s in vacuum.", "method": {"slab": "The slab was cut from the crystal at rev-vdW-DF2's lattice (a = 2.711, c = 4.276 Å), and is 6.4 Å thick, with its lowest 50% of atoms held.", "dft": "Plane-wave PAW DFT in our DFT code. Each adsorbed fragment and each step was calculated alone on a slab about 11 to 14 Å wide. Learned potentials proposed poses and paths, and rev-vdW-DF2 gave the structures and the adsorbates' harmonic vibrations. r²SCAN+rVV10, optB88-vdW and RPBE are single points on those. optB88-vdW is close kin to rev-vdW-DF2, so their agreement shows little. RPBE has no dispersion, and can leave a molecule unbound on those structures, which acts as a false barrier to its landing, so its kinetics means little for bulky precursors.", "network": "The steps were listed by rule: the loss of each ligand, the scissions of small fragments, chosen transfers of H and of ligands, and the ways to volatile products. A step outside that list may be faster. A metal complex or silane that any of our cycles doses is taken only in the pose in which it lands, even where a step makes it on the face. Some have a form that is lower by 0.2 to about 2 eV, so such a step can be far too slow. A larger ligand breaks down only by the one or two routes that a rough search with the learned potential PET-MAD found easiest, and takes H in one order. That choice matters: for one Ru precursor, adding other cycles' carbon fragments cut the growth 7 to 600 times, and the precursor's own deposition thousands of times.", "rates": "Harmonic transition-state theory, on the adsorbates' own modes less a saddle's lowest, with those under 50 cm⁻¹ raised to that, and ideal gases with their full entropy. There's no tunnelling, and equivalent paths count once. Diffusion and a molecule's landing in its adsorbed state are assumed to have no barrier. An atom joins or leaves a solid, with no barrier, as a bare adatom. On a flat face a lone one usually lies well above the solid, so the last ligand may leave more easily at a real step or island. A metal atom can also do so with one of the face's O, as at a kink, and in a further run with one halogen. Either can give etching, which may or may not be real. Where DFT's layers of a compound film's own elements, or of Al or Zn, gather into islands, atoms also pass straight between those and the solids, which can speed etching as well as growth, though a step's values are a lone adatom's. Other atoms first have to leave theirs.", "simulation": "Our own mean-field rate equations, with 15 sites a nm² and nothing fitted to measurements, ran from the clean face for up to 100 cycles. Residues can go on building up for thousands, so even a growth that isn't marked as still changing may later fall, or stop. By-products never return, one with a metal, Si or B but no C or H leaves no faster than its vapour pressure in that functional allows (where it isn't also a reactant, and the calculated solids and 100 Pa of O2 can make it up; RPBE's is often many powers of ten above the others', and can give false etching), and the face keeps its structure. In a cycle, residues stay on top and block the face, and a solid that their chemical potentials favour is only noted. The precursor was also run by itself, on the steps that all its cycles on this face share, and once more with its metal's carbides, nitrides, oxides and phosphides free to grow and one atomic layer of the film within reach. Any carbon of its own can also become graphite, with no barrier, in a third such run, and in no other. In those three its own O, and its N except on a nitride, are crowded as its other fragments are. No other solid has a surface of its own, so the model can miss the growth of an oxide that ends a real window. The cycles ended sooner only where they repeated exactly, or were very slow to integrate. Any others are marked as still changing if their deposit varied by over 5% plus 0.005 atoms a nm² in the last 30, unless they swing. A swing's mean can depend on the time steps. Bare foreign adatoms that are under 1e-20 a site name no solid, unless the face also holds islands of them, or bare carbon chains.", "crowding": "A fragment's binding weakens as in DFT's layers of it, or of one with the same two or more atoms other than H, and steeply beyond the densest, which a small cell can make too sharp for a large ligand. Any other, and NH3, is raised by the layer's spreading pressure times its van der Waals footprint, and if it's volatile by at most its binding. Any attraction in DFT's layers is left out, unless single atoms gather into islands. A gas with a calculated vapour pressure counts as volatile above 1e-4 Pa, a sharp switch that can itself start or stop the growth. Only this cycle's own layers lend their curves, so another cycle on this face may crowd the same fragment differently. A molecule that may lie on top of the layer takes almost no room, so one that evaporates slowly can pile up past a layer. A metal complex's saddle is raised as its reactants are, and any other by the mean of its two sides. There are no hydrogen bonds between unlike species, so NH3 and H2O are hindered too much. In 5678 of our rev-vdW-DF2 calculations of a fragment or a saddle in a layer of another, made after this rule was chosen, the mean rise was 0.52 eV, and 0.80 eV by this rule, whose mean error was 0.50 eV (77% of the rises' mean size). 40% of those layers were of O, CO, Cl or F, and 75% on pure metals. A full layer can jam, since a step's products need their whole size in it, which can give a false lack of growth. Growth can be very sensitive to those sizes: making one residue 7% smaller cut one cycle's a hundredfold, and giving fragments that differ only in H their own sizes, in place of one, moved some onsets by over 200 K, in several functionals alike. The model also assumes that H crowds only H, that bare metal atoms crowd only each other, that a co-reactant's own O, N, halogen, Si, B, Al or Zn species crowd only each other (but for O beside a halide or oxide precursor), and that all the rest crowd each other. In DFT's layers those groups do crowd each other. The assumption stands in for a real layer's defects and for reactions on top of it, so the groups' amounts can add up to more than a real face holds. One further run has a single group. Where a layer was calculated in two cells, and its lone fragment binds more strongly in the wider one than in the narrower, that gain is left out, as is any smaller repulsion."}, "checks_against_measurements": ["This model missed our pass mark against published processes (70% of each outcome right, and temperatures within 50 K, better than guessing their median and 75% in order). So did an earlier version, whose cases guided its changes. It ran at its own doses, on flat faces, and is fitted to no case, but wasn't built blind to any. Growth counted, self-limited or not, at any temperature that the paper tried, unless one foreign solid stayed favoured. The figures are rev-vdW-DF2's. Its new cases are too few for a pass. Of 6 processes that grew the metal, it grew it in 3, but all of those are just old cases with one more dose. In 6 that grew an oxide or a nitride, it grew no metal, but nothing else either. For 7 precursors, its temperatures of decomposition were a mean 219 K from the published ones (42% of the absolute temperature; +162 K with its sign), or 120 K (23%; +40 K) if their carbon can become graphite, against 85 K for guessing their median. Many of the published ones are only upper bounds, and one is disputed. On the old cases, which are no test of the changes, it grew the metal in 19 of the 24 that did (RPBE in 4, and rev-vdW-DF2 in 2 if every adsorbate crowds every other), and wrongly in 3 of the 11 that didn't. It was off by 78 K (16%; +58 K) in 18 lowest reported temperatures of growth, against 47 K for guessing, and by 267 K (50%; +255 K) in 8 of decomposition, or 126 K (24%; +37 K) with graphite, against 86 K. Temperatures outside 50 to 650 °C count as those ends, and without graphite 9 of the 15 precursors didn't decompose below 650 °C. Most of the processes that grew the metal burn the ligands of Ru, Rh or Ir, and none confirms the model's growth from a chloride, or of a silicide or an aluminide.", "Against the tabulated enthalpies of 26 whole reactions of 12 precursors (halides, carbonyls and RuO₄), for each molecule of precursor, the mean absolute error was 1.57 eV (47% of the mean size) in rev-vdW-DF2, 1.59 (47%) in r²SCAN+rVV10, 1.94 (57%) in optB88-vdW and 1.76 (52%) in RPBE. Every one was too far uphill in every method, so the methods' spread doesn't show this error. VASP repeated three of them in all but RPBE, and was a further 0.05 to 0.36 eV uphill (2% to 13% of the error). In rev-vdW-DF2, 93 differences between them of over 0.3 eV (5.1 on average) were 15% off, and 95% had the right sign. So rev-vdW-DF2 missed our pass mark (0.5 eV and 15%). For 3 that burn two precursors' ligands, the mean absolute error was 5.53 eV (8.9% of the mean size) in rev-vdW-DF2, 4.46 (7.1%) in r²SCAN+rVV10, 5.67 (9.1%) in optB88-vdW and 4.88 (7.8%) in RPBE. So rev-vdW-DF2 missed our pass mark (the same).", "Against 15 barriers of small molecules on Ru, Rh, Ir and NiAl, derived from measurements (three are those of functionals that match molecular beams, one of them RPBE), the mean absolute error was 0.41 eV (46% of the mean size) in rev-vdW-DF2, 0.50 (55%) in r²SCAN+rVV10, 0.35 (39%) in optB88-vdW and 0.16 (18%) in RPBE. On average rev-vdW-DF2 put the 7 from the gas 0.56 eV (77%) too low, the 5 splittings on the surface 0.29 eV (31%) too low and the 3 recombinations 0.28 eV (22%) too high. In rev-vdW-DF2, 29 differences between them of over 0.2 eV (0.87 on average) were 58% off, and 86% had the right sign. So rev-vdW-DF2 missed our pass mark (0.2 eV and 25%, with differences under 50% off and 85% right in sign). RPBE met it. Trends between faces are barely tested. No measured case had a halogen, a precursor or a large ligand, or was on Mo or a silicide.", "Against 9 binding energies of H, O and small molecules on Ru, Rh and Ir, derived from measurements, the mean absolute error was 0.33 eV (29% of the mean size) in rev-vdW-DF2, 0.49 (43%) in r²SCAN+rVV10, 0.33 (29%) in optB88-vdW and 0.29 (25%) in RPBE. In rev-vdW-DF2, all of them were too strong. RPBE's error is mostly that of NH₃ and two alkanes, which it binds too weakly or not at all. In rev-vdW-DF2, 7 differences between them of over 0.2 eV (0.61 on average) were 25% off, and 100% had the right sign. So rev-vdW-DF2 missed our pass mark (0.2 eV and 25%, with differences under 50% off and 85% right in sign). Trends between faces are barely tested. No measured case had a halogen, a precursor or a large ligand, or was on Mo or a compound."], "this_network": {"fragments": 63, "steps": {"with a saddle": 83, "with an estimated top": 2}, "layers": 12}, "how_steps_are_given": "Each functional's list is the reaction energy and the barrier (electronic, in eV), and log10 of the rate constant per second at 200, 300 and 400 °C. All are for the bare face, and count from reactants that lie apart, so crowding changes them. A rate is the constant times each reactant's coverage, and a landing's is for one site at its dose's pressure. The bonds and the prefactor are rev-vdW-DF2's, and the prefactor goes with the electronic barrier at 300 °C. The lists of fastest steps rank only scissions, chosen transfers and desorption, and not additions or most other reverse steps, which may be faster.", "cycle": {"simulation": "rev-vdW-DF2's at 400 °C", "outcome": "self-limited growth, with solid C favoured", "its last cycle's balance for each Ru atom, to two figures, without traces but with side reactions, which an endless supply of gas can make huge": "Ru(MeCp)2(g) + 11 NH3(g) → Ru(s) + 11 HCN(g) + 17 H2(g) + 0.07 N2(g) + 0.74 CH4(g)", "route": "One closed route along that cycle's net flows, for one unit of Ru. Others run beside it, so its net reaction needn't be the balance. On balance this route takes up no H2.", "net": {"reaction": "Ru(MeCp)2(g) + 12 NH3(g) → Ru(s) + 12 HCN(g) + 19 H2(g)", "electronic energy, and free energy at 200, 300 and 400 °C with each gas at 1 bar, in eV": {"rev-vdW-DF2": [25.65, 9.65, 7.23, 4.76], "r²SCAN+rVV10": [28.59, 12.58, 10.16, 7.69], "optB88-vdW": [24.28, 8.28, 5.86, 3.39], "RPBE": [24.09, 8.08, 5.66, 3.19]}, "agreement": "The functionals agree on the sign at 300 °C, where they differ by up to 4.50 eV, or 62% of its mean size.", "by_other_methods": {"about": "Enthalpy at 298 K, partly from measurement. The gases and the solid's free atoms are in each method, in Gaussians, with rev-vdW-DF2's vibrations. The atoms condense by their elements' measured enthalpies of sublimation (CRC Handbook, 2000), and a compound forms from its elements in rev-vdW-DF2. It has no spin–orbit coupling, whose lowering of a heavy atom would put deposition further downhill. No rate or simulation uses it. Against the tabulated enthalpies of 12 reductions of gaseous halides and oxides by H₂, the mean absolute error was 0.46 eV (20% of the mean size) in ωB97M-V, 0.55 (23%) in ωB97M(2) and 0.35 (15%) in CCSD(T). So ωB97M-V missed our pass mark (0.5 eV and 15%). On the 26 reactions by which the slabs' methods were checked, the mean absolute error was 0.72 eV (21% of the mean size) in ωB97M-V, 0.85 (25%) in ωB97M(2) and 0.32 (9.4%) in CCSD(T). On the 3 that burn ligands, the mean absolute error was 1.68 eV (2.7% of the mean size) in ωB97M-V, 1.68 (2.7%) in ωB97M(2) and 0.32 (2.1%) in CCSD(T) (on the 1 that gave a value). No scored case had Rh or Ir.", "enthalpy_at_25_°C_eV": {"CCSD(T)": 20.51, "ωB97M-V": 21.88, "ωB97M(2)": 21.53}}}, "doses": [{"dose": "Ru(MeCp)2", "sum": "Ru(MeCp)2(g) → Ru(s) + 2 CCHCHCHC* + 1/2 CCHCHC* + 7/2 H2(g)", "steps": [{"step": "Ru(MeCp)2(g) → Ru(MeCp)2*", "rev-vdW-DF2": [-1.3, 0.0, 3.7, 3.7, 3.6], "r²SCAN+rVV10": [-1.64, 0.0, 3.7, 3.7, 3.6], "optB88-vdW": [-1.27, 0.0, 3.7, 3.7, 3.6], "RPBE": [0.49, 0.49, -5.9, -4.9, -4.1]}, {"step": "Ru(MeCp)2* → Ru(cyclo[C(CH2)CHCHCHCH])(MeCp)* + H*", "rev-vdW-DF2": [-1.96, 0.43, 9.8, 10.5, 10.9], "r²SCAN+rVV10": [-2.13, 0.41, 10.1, 10.7, 11.1], "optB88-vdW": [-1.8, 0.55, 8.6, 9.5, 10.1], "RPBE": [-0.96, 0.7, 7.0, 8.1, 8.9], "bonds_at_the_saddle": "C–H 1.44 Å", "log10_prefactor": 14.3}, {"step": "Ru(cyclo[C(CH2)CHCHCHCH])(MeCp)* → Ru(MeCp)* + cyclo[C(CH2)CHCHCHCH]*", "rev-vdW-DF2": [0.05, 12.6, 12.7, 12.8], "r²SCAN+rVV10": [-0.92, 0.05, 12.6, 12.7, 12.8], "optB88-vdW": [-0.96, 0.0, 13.0, 13.1, 13.1], "RPBE": [-1.08, 0.11, 12.0, 12.2, 12.4], "bonds_at_the_saddle": "Ru–C 2.47 Å", "log10_prefactor": 13.2}, {"step": "Ru(MeCp)* → Ru(cyclo[C(CH2)CHCHCHCH])* + H*", "rev-vdW-DF2": [-0.07, 0.76, 5.6, 6.7, 7.6], "r²SCAN+rVV10": [-0.21, 0.75, 5.7, 6.8, 7.6], "optB88-vdW": [0.14, 0.87, 4.4, 5.8, 6.7], "RPBE": [0.47, 1.12, 1.8, 3.6, 4.9], "bonds_at_the_saddle": "C–H 1.58 Å", "log10_prefactor": 13.4}, {"step": "Ru(cyclo[C(CH2)CHCHCHCH])* → Ru* + cyclo[C(CH2)CHCHCHCH]*", "note": "Its top is the highest of several saddles.", "rev-vdW-DF2": [-0.51, 0.46, 8.4, 9.2, 9.7], "r²SCAN+rVV10": [-0.44, 0.58, 7.1, 8.1, 8.8], "optB88-vdW": [-0.52, 0.46, 8.4, 9.2, 9.7], "RPBE": [-0.16, 0.91, 3.7, 5.3, 6.4], "bonds_at_the_saddle": "Ru–C 2.29 Å", "log10_prefactor": 13.3}, {"step": "cyclo[C(CH2)CHCHCHCH]* → cyclo[C(CH)CHCHCHCH]* + H*", "times": "2", "rev-vdW-DF2": [0.16, 0.71, 6.9, 7.9, 8.7], "r²SCAN+rVV10": [0.09, 0.68, 7.2, 8.3, 9.0], "optB88-vdW": [0.31, 0.84, 5.5, 6.8, 7.7], "RPBE": [0.31, 0.84, 5.5, 6.8, 7.7], "bonds_at_the_saddle": "C–H 1.62 Å", "log10_prefactor": 14.2}, {"step": "cyclo[C(CH)CHCHCHCH]* → cyclo[C(C)CHCHCHCH]* + H*", "times": "2", "rev-vdW-DF2": [-0.27, 0.37, 10.2, 10.8, 11.1], "r²SCAN+rVV10": [-0.32, 0.36, 10.3, 10.8, 11.2], "optB88-vdW": [-0.22, 0.42, 9.7, 10.3, 10.8], "RPBE": [-0.23, 0.4, 9.9, 10.5, 10.9], "bonds_at_the_saddle": "C–H 1.60 Å", "log10_prefactor": 14.0}, {"step": "cyclo[C(C)CHCHCHCH]* → cyclo[C(C)CCHCHCH]* + H*", "times": "2", "rev-vdW-DF2": [0.26, 0.84, 5.8, 7.1, 8.0], "r²SCAN+rVV10": [0.22, 0.84, 5.8, 7.1, 8.1], "optB88-vdW": [0.33, 0.91, 5.1, 6.5, 7.5], "RPBE": [0.34, 0.91, 5.0, 6.5, 7.5], "bonds_at_the_saddle": "C–H 1.65 Å", "log10_prefactor": 14.5}, {"step": "cyclo[C(C)CCHCHCH]* → CCHCHCHCC*", "times": "2", "rev-vdW-DF2": [-0.43, 0.79, 5.7, 7.2, 8.3], "r²SCAN+rVV10": [-0.51, 0.86, 5.1, 6.7, 7.8], "optB88-vdW": [-0.42, 0.69, 6.8, 8.1, 9.0], "RPBE": [-0.47, 0.46, 9.3, 10.2, 10.8], "bonds_at_the_saddle": "C–C 1.97 Å", "log10_prefactor": 14.2}, {"step": "CCHCHCHCC* → CCHCHCHC* + C*", "times": "2", "rev-vdW-DF2": [-0.71, 0.91, 3.8, 5.5, 6.6], "r²SCAN+rVV10": [-0.85, 1.0, 2.9, 4.7, 6.0], "optB88-vdW": [-0.72, 0.81, 4.9, 6.4, 7.4], "RPBE": [-0.7, 0.65, 6.6, 7.8, 8.6], "bonds_at_the_saddle": "C–C 2.04 Å", "log10_prefactor": 13.5}, {"step": "C* + H* → CH*", "times": "1/2", "rev-vdW-DF2": [-0.05, 0.79, 4.9, 6.4, 7.5], "r²SCAN+rVV10": [0.04, 0.86, 4.2, 5.8, 7.0], "optB88-vdW": [-0.11, 0.79, 5.0, 6.4, 7.5], "RPBE": [-0.12, 0.78, 5.1, 6.6, 7.6], "bonds_at_the_saddle": "C–H 1.62 Å", "log10_prefactor": 13.4}, {"step": "CH* + C* → CHC*", "times": "1/2", "rev-vdW-DF2": [0.3, 1.35, -1.4, 1.1, 2.9], "r²SCAN+rVV10": [0.41, 1.48, -2.8, 0.0, 1.9], "optB88-vdW": [0.32, 1.36, -1.5, 1.1, 2.8], "RPBE": [0.26, 1.31, -0.9, 1.5, 3.2], "bonds_at_the_saddle": "C–C 2.12 Å", "log10_prefactor": 13.0}, {"step": "CHC* + C* → CCHC*", "times": "1/2", "rev-vdW-DF2": [0.33, 1.23, 0.0, 2.3, 3.9], "r²SCAN+rVV10": [0.47, 1.34, -1.1, 1.4, 3.1], "optB88-vdW": [0.3, 1.25, -0.1, 2.2, 3.8], "RPBE": [0.27, 1.23, 0.1, 2.3, 3.9], "bonds_at_the_saddle": "C–C 1.90 Å", "log10_prefactor": 13.1}, {"step": "CCHC* + H* → CHCHC*", "times": "1/2", "rev-vdW-DF2": [-0.09, 0.56, 7.3, 8.3, 9.1], "r²SCAN+rVV10": [-0.06, 0.6, 6.9, 8.0, 8.8], "optB88-vdW": [-0.17, 0.56, 7.3, 8.4, 9.1], "RPBE": [-0.14, 0.56, 7.3, 8.4, 9.1], "bonds_at_the_saddle": "C–H 1.67 Å", "log10_prefactor": 13.3}, {"step": "CHCHC* + C* → CCHCHC*", "times": "1/2", "rev-vdW-DF2": [-0.28, 1.02, 2.0, 3.9, 5.3], "r²SCAN+rVV10": [-0.14, 1.16, 0.5, 2.7, 4.2], "optB88-vdW": [-0.3, 1.04, 1.8, 3.8, 5.1], "RPBE": [-0.34, 1.01, 2.1, 4.0, 5.4], "bonds_at_the_saddle": "C–C 2.00 Å", "log10_prefactor": 12.9}, {"step": "2 H* → H2*, with no saddle by assumption", "times": "7/2", "note": "Many starts of H2* fell apart as they relaxed on the learned potential PET-MAD, so the simulation lets it split and rejoin with no saddle, beside any path that has one. DFT didn't test that.", "reaction_energy_eV": {"rev-vdW-DF2": 0.71, "r²SCAN+rVV10": 0.77, "optB88-vdW": 0.67, "RPBE": 0.66}}, {"step": "H2* → H2(g)", "times": "7/2", "rev-vdW-DF2": [0.52, 0.52, 9.1, 9.9, 10.5], "r²SCAN+rVV10": [0.69, 0.69, 7.3, 8.5, 9.3], "optB88-vdW": [0.44, 0.44, 9.9, 10.6, 11.1], "RPBE": [0.28, 0.28, 11.6, 12.0, 12.3], "log10_prefactor": 14.5}, {"step": "Ru* → Ru(s)", "reaction_energy_eV": {"rev-vdW-DF2": -1.34, "r²SCAN+rVV10": -1.37, "optB88-vdW": -1.26, "RPBE": -1.24}}]}, {"dose": "NH3", "sum": "2 CCHCHCHC* + 1/2 CCHCHC* + 12 NH3(g) → 12 HCN(g) + 31/2 H2(g)", "steps": [{"step": "CCHCHCHC* → CHCHCHC* + C*", "times": "2", "rev-vdW-DF2": [0.32, 1.68, -4.2, -1.2, 0.9], "r²SCAN+rVV10": [0.22, 1.73, -4.7, -1.6, 0.6], "optB88-vdW": [0.41, 1.66, -4.0, -1.0, 1.1], "RPBE": [0.42, 1.67, -4.1, -1.1, 1.0], "bonds_at_the_saddle": "C–C 2.26 Å", "log10_prefactor": 13.6}, {"step": "CHCHCHC* → CCHCHC* + H*", "times": "2", "rev-vdW-DF2": [-0.25, 0.32, 10.8, 11.3, 11.6], "r²SCAN+rVV10": [-0.27, 0.32, 10.8, 11.2, 11.5], "optB88-vdW": [-0.21, 0.35, 10.5, 11.0, 11.3], "RPBE": [-0.23, 0.33, 10.7, 11.2, 11.5], "bonds_at_the_saddle": "C–H 1.60 Å", "log10_prefactor": 14.0}, {"step": "CCHCHC* → CHCHC* + C*", "times": "5/2", "rev-vdW-DF2": [0.28, 1.3, -0.4, 1.9, 3.6], "r²SCAN+rVV10": [0.14, 1.3, -0.4, 2.0, 3.6], "optB88-vdW": [0.3, 1.33, -0.7, 1.7, 3.4], "RPBE": [0.34, 1.35, -1.0, 1.5, 3.2], "bonds_at_the_saddle": "C–C 2.00 Å", "log10_prefactor": 13.4}, {"step": "CHCHC* → CCHC* + H*", "times": "5/2", "rev-vdW-DF2": [0.09, 0.65, 7.6, 8.6, 9.3], "r²SCAN+rVV10": [0.06, 0.66, 7.5, 8.5, 9.2], "optB88-vdW": [0.17, 0.73, 6.7, 7.9, 8.7], "RPBE": [0.14, 0.7, 7.0, 8.1, 8.9], "bonds_at_the_saddle": "C–H 1.67 Å", "log10_prefactor": 14.3}, {"step": "CCHC* → CHC* + C*", "times": "5/2", "rev-vdW-DF2": [-0.33, 0.91, 4.3, 5.9, 7.1], "r²SCAN+rVV10": [-0.47, 0.86, 4.7, 6.3, 7.4], "optB88-vdW": [-0.3, 0.95, 3.9, 5.6, 6.8], "RPBE": [-0.27, 0.96, 3.7, 5.5, 6.7], "bonds_at_the_saddle": "C–C 1.90 Å", "log10_prefactor": 13.9}, {"step": "NH3(g) → NH3*", "times": "12", "rev-vdW-DF2": [-1.19, 0.0, 5.3, 5.2, 5.2], "r²SCAN+rVV10": [-1.3, 0.0, 5.3, 5.2, 5.2], "optB88-vdW": [-1.17, 0.0, 5.3, 5.2, 5.2], "RPBE": [-0.64, 0.0, 5.3, 5.2, 5.2]}, {"step": "CHC* → CH* + C*", "times": "5/2", "rev-vdW-DF2": [-0.3, 1.04, 2.1, 3.9, 5.3], "r²SCAN+rVV10": [-0.41, 1.07, 1.8, 3.7, 5.1], "optB88-vdW": [-0.32, 1.03, 2.2, 4.0, 5.4], "RPBE": [-0.26, 1.05, 2.0, 3.9, 5.2], "bonds_at_the_saddle": "C–C 2.12 Å", "log10_prefactor": 13.1}, {"step": "CH* → C* + H*", "times": "5/2", "rev-vdW-DF2": [0.05, 0.84, 5.2, 6.6, 7.6], "r²SCAN+rVV10": [-0.04, 0.82, 5.4, 6.8, 7.8], "optB88-vdW": [0.11, 0.9, 4.6, 6.1, 7.2], "RPBE": [0.12, 0.9, 4.7, 6.2, 7.2], "bonds_at_the_saddle": "C–H 1.62 Å", "log10_prefactor": 14.1}, {"step": "NH3* + N* → NH2* + NH*", "times": "12", "rev-vdW-DF2": [0.0, 1.21, 0.8, 2.8, 4.2], "r²SCAN+rVV10": [0.01, 1.29, 0.1, 2.2, 3.6], "optB88-vdW": [0.01, 1.22, 0.8, 2.8, 4.2], "RPBE": [0.14, 1.29, 0.0, 2.1, 3.6], "bonds_at_the_saddle": "N–H 1.17 Å, N–H 1.58 Å", "log10_prefactor": 13.5}, {"step": "NH2* → NH* + H*", "times": "12", "rev-vdW-DF2": [-0.68, 0.69, 7.2, 8.2, 9.0], "r²SCAN+rVV10": [-0.77, 0.69, 7.2, 8.2, 9.0], "optB88-vdW": [-0.62, 0.75, 6.6, 7.7, 8.5], "RPBE": [-0.55, 0.79, 6.1, 7.3, 8.2], "bonds_at_the_saddle": "N–H 1.36 Å", "log10_prefactor": 14.3}, {"step": "NH* → H* + N*", "times": "24", "rev-vdW-DF2": [-0.18, 1.07, 3.3, 5.1, 6.3], "r²SCAN+rVV10": [-0.25, 1.1, 3.0, 4.8, 6.1], "optB88-vdW": [-0.13, 1.12, 2.9, 4.7, 6.0], "RPBE": [-0.15, 1.09, 3.2, 5.0, 6.2], "bonds_at_the_saddle": "N–H 1.44 Å", "log10_prefactor": 14.5}, {"step": "C* + N* → CN*", "times": "12", "rev-vdW-DF2": [0.95, 2.32, -10.8, -6.6, -3.6], "r²SCAN+rVV10": [1.06, 2.52, -13.0, -8.4, -5.1], "optB88-vdW": [0.9, 2.32, -10.9, -6.6, -3.6], "RPBE": [0.79, 2.24, -10.0, -5.8, -2.9], "bonds_at_the_saddle": "C–N 1.90 Å", "log10_prefactor": 13.8}, {"step": "CN* + H* → HCN*", "times": "12", "rev-vdW-DF2": [0.1, 0.85, 4.3, 5.9, 7.0], "r²SCAN+rVV10": [0.2, 0.9, 3.7, 5.4, 6.6], "optB88-vdW": [0.11, 0.86, 4.2, 5.8, 6.9], "RPBE": [0.16, 0.84, 4.4, 6.0, 7.1], "bonds_at_the_saddle": "C–H 1.47 Å", "log10_prefactor": 13.4}, {"step": "HCN* → HCN(g)", "times": "12", "rev-vdW-DF2": [2.05, 2.05, -4.6, -0.9, 1.7], "r²SCAN+rVV10": [2.3, 2.3, -7.3, -3.1, -0.2], "optB88-vdW": [1.86, 1.86, -2.7, 0.7, 3.1], "RPBE": [1.21, 1.21, 4.3, 6.4, 8.0], "log10_prefactor": 17.1}, {"step": "2 H* → H2*, with no saddle by assumption", "times": "31/2", "values": "as above"}, {"step": "H2* → H2(g)", "times": "31/2", "values": "as above"}]}]}, "competing_reactions": {"fastest_steps_of_each_reactant_and_ligand": {"Ru(MeCp)2*": [{"step": "Ru(MeCp)2* → Ru(cyclo[C(CH2)CHCHCHCH])(MeCp)* + H*", "values": "as above"}, {"step": "Ru(MeCp)2* → Ru(MeCp)2(g)", "rev-vdW-DF2": [1.3, 1.3, 3.5, 5.9, 7.5], "r²SCAN+rVV10": [1.64, 1.64, -0.1, 2.9, 5.0], "optB88-vdW": [1.27, 1.27, 3.9, 6.2, 7.8], "RPBE": [-0.49, 0.0, 13.0, 13.1, 13.1], "log10_prefactor": 17.3}, {"step": "Ru(MeCp)2* → Ru(MeCp)* + (MeCp)*", "rev-vdW-DF2": [-2.25, 1.23, 0.7, 2.9, 4.4], "r²SCAN+rVV10": [-2.38, 1.26, 0.3, 2.6, 4.1], "optB88-vdW": [-2.24, 1.27, 0.3, 2.5, 4.1], "RPBE": [-1.63, 1.43, -1.4, 1.1, 2.9], "bonds_at_the_saddle": "Ru–C 2.23 Å", "log10_prefactor": 13.7}], "NH3*": [{"step": "NH3* → NH3(g)", "rev-vdW-DF2": [1.19, 1.19, 3.7, 5.6, 7.0], "r²SCAN+rVV10": [1.3, 1.3, 2.4, 4.6, 6.1], "optB88-vdW": [1.17, 1.17, 3.9, 5.8, 7.2], "RPBE": [0.64, 0.64, 9.5, 10.4, 11.1], "log10_prefactor": 16.1}, {"step": "NH3* → NH2* + H*", "rev-vdW-DF2": [-0.18, 1.21, 1.0, 3.0, 4.4], "r²SCAN+rVV10": [-0.24, 1.24, 0.7, 2.8, 4.2], "optB88-vdW": [-0.12, 1.27, 0.4, 2.5, 3.9], "RPBE": [-0.01, 1.36, -0.6, 1.7, 3.2], "bonds_at_the_saddle": "N–H 1.42 Å", "log10_prefactor": 13.7}, {"step": "NH3* + N* → NH2* + NH*", "values": "as above"}], "H2*": [{"step": "H2* → 2 H*", "rev-vdW-DF2": [-0.71, 0.04, 13.0, 13.1, 13.1], "r²SCAN+rVV10": [-0.77, 0.02, 13.0, 13.1, 13.1], "optB88-vdW": [-0.67, 0.05, 13.0, 13.1, 13.1], "RPBE": [-0.66, 0.04, 13.0, 13.1, 13.1], "bonds_at_the_saddle": "H–H 1.18 Å", "log10_prefactor": 13.4}, {"step": "H2* → H2(g)", "values": "as above"}], "(MeCp)*": [{"step": "(MeCp)* → cyclo[C(CH2)CHCHCHCH]* + H*", "rev-vdW-DF2": [-0.59, 0.21, 11.7, 11.9, 12.0], "r²SCAN+rVV10": [-0.67, 0.18, 12.0, 12.1, 12.3], "optB88-vdW": [-0.52, 0.29, 10.8, 11.1, 11.4], "RPBE": [-0.42, 0.35, 10.2, 10.7, 11.0], "bonds_at_the_saddle": "C–H 1.46 Å", "log10_prefactor": 13.7}]}, "the_precursor_alone": {"about": "One dose and purge of the precursor on the clean face at 400 °C, in rev-vdW-DF2's simulation.", "gases_given_off_less_taken_up_per_nm2": {"H2(g)": 5.3, "Ru(MeCp)2(g)": -1.5}, "left_on_each_nm2": {"CCHCHCHC*": 2.9, "CCHCHC*": 0.69, "CCHC*": 0.17}, "one_of_its_routes": "Ru(MeCp)2(g) → Ru(s) + 2 CCHCHCHC* + 1/2 CCHCHC* + 7/2 H2(g)", "steps": [{"step": "Ru(MeCp)2(g) → Ru(MeCp)2*", "values": "as above"}, {"step": "Ru(MeCp)2* → Ru(cyclo[C(CH2)CHCHCHCH])(MeCp)* + H*", "values": "as above"}, {"step": "Ru(cyclo[C(CH2)CHCHCHCH])(MeCp)* → Ru(MeCp)* + cyclo[C(CH2)CHCHCHCH]*", "values": "as above"}, {"step": "Ru(MeCp)* → Ru(cyclo[C(CH2)CHCHCHCH])* + H*", "values": "as above"}, {"step": "Ru(cyclo[C(CH2)CHCHCHCH])* → Ru* + cyclo[C(CH2)CHCHCHCH]*", "values": "as above"}, {"step": "cyclo[C(CH2)CHCHCHCH]* → cyclo[C(CH)CHCHCHCH]* + H*", "times": "2", "values": "as above"}, {"step": "cyclo[C(CH)CHCHCHCH]* → cyclo[C(C)CHCHCHCH]* + H*", "times": "2", "values": "as above"}, {"step": "cyclo[C(C)CHCHCHCH]* → cyclo[C(C)CCHCHCH]* + H*", "times": "2", "values": "as above"}, {"step": "cyclo[C(C)CCHCHCH]* → CCHCHCHCC*", "times": "2", "values": "as above"}, {"step": "CCHCHCHCC* → CCHCHCHC* + C*", "times": "2", "values": "as above"}, {"step": "C* + H* → CH*", "times": "1/2", "values": "as above"}, {"step": "CH* + C* → CHC*", "times": "1/2", "values": "as above"}, {"step": "CHC* + C* → CCHC*", "times": "1/2", "values": "as above"}, {"step": "CCHC* + H* → CHCHC*", "times": "1/2", "values": "as above"}, {"step": "CHCHC* + C* → CCHCHC*", "times": "1/2", "values": "as above"}, {"step": "2 H* → H2*, with no saddle by assumption", "times": "7/2", "values": "as above"}, {"step": "H2* → H2(g)", "times": "7/2", "values": "as above"}, {"step": "Ru* → Ru(s)", "values": "as above"}]}, "by_thermodynamics": {"about": "Each reactant's most favourable overall reaction by itself or with the film, whatever its rate, among the calculated solids and this network's gases, by rev-vdW-DF2's free energy at 300 °C.", "Ru(MeCp)2": {"reaction": "Ru(MeCp)2(g) → Ru(s) + 17/2 C(s) + 7/2 CH4(g)", "electronic energy, and free energy at 200, 300 and 400 °C with each gas at 1 bar, in eV": {"rev-vdW-DF2": [-4.5, -6.02, -6.3, -6.57], "r²SCAN+rVV10": [-4.58, -6.1, -6.38, -6.65], "optB88-vdW": [-4.69, -6.21, -6.49, -6.76], "RPBE": [-3.43, -4.95, -5.23, -5.5]}, "agreement": "The functionals agree on the sign at 300 °C, where they differ by up to 1.26 eV, or 21% of its mean size."}, "NH3": {"reaction": "NH3(g) → 3/2 H2(g) + 1/2 N2(g)", "electronic energy, and free energy at 200, 300 and 400 °C with each gas at 1 bar, in eV": {"rev-vdW-DF2": [0.84, -0.01, -0.12, -0.24], "r²SCAN+rVV10": [0.99, 0.14, 0.03, -0.09], "optB88-vdW": [0.77, -0.08, -0.19, -0.31], "RPBE": [0.8, -0.05, -0.16, -0.28]}, "agreement": "The functionals disagree on the sign at 300 °C, where they differ by up to 0.22 eV, or 176% of its mean size."}, "H2": "none"}, "decomposition_in_the_gas": {"method": "Single points in Gaussian bases in our DFT code, on PBE0-D3(BJ) structures, for the single steps that a search with the learned potential OrbMol-v2 found likeliest. Saddles have transition-state theory's rates, and bonds that break without one a ceiling, from rejoining at every collision. The rates are for 10 Pa of the vapour in 100 Pa of N2, and are forward ones alone, so less is lost where the products rejoin. Surfaces, chains and routes of several steps aren't counted, and can be far faster. Against 5 measured rates of silanes' and aluminium alkyls' eliminations at high pressure, the rates were off by a mean factor of 18.1 in ωB97M-V, 19.8 in PBE0-D3(BJ) and 86.0 in r²SCAN-D4. As free-energy barriers, in ωB97M-V, 8 differences between them of over 0.2 eV (0.68 on average) were 29% off, and 100% had the right sign. So ωB97M-V missed our pass mark (tenfold, with differences under 50% off and 85% right in sign). No transition metal's rate was checked, nor the slowing at low pressure. These rates aren't in the simulation.", "Ru(MeCp)2": {"fastest_at_400_°C": "Ru(MeCp)2 → Ru(cyclo[C(CH2)CHCHCHCH])(MeCp) + H", "log10 of a ceiling on the calculated channels' forward rate per second at 200, 300 and 400 °C": {"ωB97M-V": [-26.0, -18.5, -13.2], "PBE0-D3(BJ)": [-24.1, -16.9, -11.9], "r²SCAN-D4": [-22.9, -16.0, -11.0], "ωB97M(2)": [-25.9, -18.4, -13.2], "CCSD(T)": [-25.8, -18.4, -13.1]}}, "NH3": {"fastest_at_400_°C": "NH3 → NH2 + H", "log10 of a ceiling on the calculated channels' forward rate per second at 200, 300 and 400 °C": {"ωB97M-V": [-38.2, -29.6, -23.6], "PBE0-D3(BJ)": [-36.8, -28.6, -22.7], "r²SCAN-D4": [-36.3, -28.1, -22.3], "ωB97M(2)": [-38.4, -29.8, -23.8], "CCSD(T)": [-37.9, -29.4, -23.5]}}, "H2": {"fastest_at_400_°C": "H2 → 2 H", "log10 of a ceiling on the calculated channels' forward rate per second at 200, 300 and 400 °C": {"ωB97M-V": [-39.8, -31.6, -25.8], "PBE0-D3(BJ)": [-38.0, -30.1, -24.5], "r²SCAN-D4": [-39.4, -31.3, -25.6], "ωB97M(2)": [-39.8, -31.6, -25.8], "CCSD(T)": [-40.2, -31.9, -26.1]}}}}, "simulated_growth": {"about": "Simulated every 25 °C. Growth is the metal's atoms a nm² in the last cycle, and counts from 0.15. It's unlimited, as in chemical vapour deposition, if it's over 30 or if a dose of the precursor by itself still deposits over a quarter as much after 200 to 1,900 s of it, on the shared steps, which lack any traps or routes that this cycle's add. That deposit may then still be changing, by tenfold or more. What one reactant deposits otherwise is named at about that share, and etching is a net loss of the metal. Such rates assume an endless supply of gas. Self-limited growth needn't be saturated, since the cycle may clear the residues that stop a reactant by itself. A window is where growth is self-limited, the metal's share of the deposit is within 9 at.% of the film's, the precursor doesn't go on depositing with its residues, and no foreign solid is named. One is named only if it's favoured at the end of every dose (in unlimited growth, of the precursor's), among the elements and the incomplete set of compounds, nearly all binary, that were calculated. The face also has to hold over one atom a nm² of each of its foreign elements, even if only in whole ligands, so a solid may be favoured within a window too. Of several, the one that gains most for each of its atoms is named, though another may be more stable. All four functionals put every checked deposition from a halide, a carbonyl or RuO4 too far uphill, by about half of its enthalpy's mean size, so a lack of growth, or etching, may be false even where they agree.", "doubt": "The precursor's carbon has no sink in the model's main runs, so any that stays shuts the face, and limits the growth by assumption. A lack of deposition by the precursor alone, or a window's upper end, is therefore no sign that it's stable. In the other limit, if its carbon can also become graphite with no barrier, which may be too easy, the precursor alone first goes on depositing at 375 °C in rev-vdW-DF2. Only bare C atoms and chains become graphite, so any other fragments can jam the face, and delay that by over 100 K.", "rev-vdW-DF2": {"outcomes": {"50 to 350 °C": "no growth of Ru, with solid C favoured", "375 to 400 °C": "self-limited growth, with solid C favoured", "425 to 650 °C": "self-limited growth"}, "°C": [100, 150, 200, 250, 300, 350, 400], "Ru in a cycle": [0, 0, 0, 0, 0, 0.022, 1.2], "Ru from the precursor alone, with no sink for its carbon": [0, 0, 0, 0, 0, 0, 0], "Ru from the precursor alone, if its residues can form solids, and its carbon graphite, with no barrier": [0, 0, 0, 0, 0, 0, 1.8], "C left in broken ligands by its first dose": [16, 17, 18, 18, 18, 18, 18], "at_350_°C_where_the_cycles_give_no_growth": {"left_on_each_nm2": {"N*": 5.9, "CCHCHCHC*": 3.3, "CCHCHC*": 0.22, "CCHC*": 0.083}, "most_limiting_step": "CH3* + H* → CH4*, in the dose and purge of H2. Its barrier on the bare face is 1.16 eV. Made ten times faster both ways, it raises the growth a few cycles later from 0.022 to 0.42, the most of 29 tried that pile up no residue. Over the last 20 of 200 more cycles the mean growth is 0.42 with that haste, and 0.022 without."}}, "r²SCAN+rVV10": {"outcomes": {"50 to 300 °C": "no growth of Ru, with solid C favoured", "325 °C": "no growth of Ru", "350 °C": "no growth of Ru, with solid C favoured", "375 to 400 °C": "self-limited growth, with solid C favoured", "425 to 650 °C": "self-limited growth"}, "°C": [100, 150, 200, 250, 300, 350, 400], "Ru in a cycle": [0, 0, 0, 0, 0, 0, 0.56], "Ru from the precursor alone, with no sink for its carbon": [0, 0, 0, 0, 0, 0, 0], "Ru from the precursor alone, if its residues can form solids, and its carbon graphite, with no barrier": [0, 0.013, 0, 0, 0, 0, 0], "C left in broken ligands by its first dose": [18, 18, 17, 18, 18, 18, 18], "at_350_°C_where_the_cycles_give_no_growth": {"left_on_each_nm2": {"N*": 4.8, "CCHCHCHC*": 3.6}, "most_limiting_step": "CCHCHCHC* → CHCHCHC* + C*, in the dose and purge of H2. Its barrier on the bare face is 1.73 eV. Made ten times faster both ways, it raises the growth a few cycles later from 0.00043 to 0.025, the most of 31 tried that pile up no residue. Over the last 20 of 200 more cycles the mean growth is 0.14 with that haste, and 0.00043 without."}}, "optB88-vdW": {"outcomes": {"50 to 325 °C": "no growth of Ru, with solid C favoured", "350 to 375 °C": "self-limited growth, with solid C favoured", "400 to 650 °C": "self-limited growth"}, "°C": [100, 150, 200, 250, 300, 350, 400], "Ru in a cycle": [0, 0, 0, 0, 0, 0.24, 1.4], "Ru from the precursor alone, with no sink for its carbon": [0, 0, 0, 0, 0, 0, 0], "Ru from the precursor alone, if its residues can form solids, and its carbon graphite, with no barrier": [0, 0, 0, 0, 0, 0, 2.2], "C left in broken ligands by its first dose": [16, 16, 17, 18, 18, 18, 17], "at_325_°C_where_the_cycles_give_no_growth": {"left_on_each_nm2": {"N*": 6.1, "CCHCHCHC*": 2.8, "CCHCHC*": 0.55, "C*": 0.26}, "most_limiting_step": "CH3* + H* → CH4*, in the dose and purge of H2. Its barrier on the bare face is 1.06 eV. Made ten times faster both ways, it raises the growth a few cycles later from 0.074 to 0.29, the most of 25 tried that pile up no residue. Over the last 20 of 200 more cycles the mean growth is 0.29 with that haste, and 0.074 without."}}, "RPBE": {"outcomes": {"50 to 650 °C": "no growth of Ru"}, "°C": [100, 150, 200, 250, 300, 350, 400], "Ru in a cycle": [0, 0, 0, 0, 0, 0, 0], "Ru from the precursor alone, with no sink for its carbon": [0, 0, 0, 0, 0, 0, 0], "Ru from the precursor alone, if its residues can form solids, and its carbon graphite, with no barrier": [0, 0, 0, 0, 0, 0, 0], "C left in broken ligands by its first dose": [0, 0, 0, 0, 0, 0, 0], "at_400_°C_where_the_cycles_give_no_growth": {"left_on_each_nm2": {"N*": 4.1}, "most_limiting_step": "Ru(MeCp)2* → Ru(cyclo[C(CH2)CHCHCHCH])(MeCp)* + H*, in the dose and purge of Ru(MeCp)2. Its barrier on the bare face is 0.70 eV. Made ten times faster both ways, it raises the growth a few cycles later from 1.3e-07 to 1.3e-06, the most of 35 tried that pile up no residue. Over the last 20 of 200 more cycles the mean growth is 1.3e-06 with that haste, and 1.3e-07 without."}}, "rev-vdW-DF2, if every adsorbate crowds every other": {"50 to 475 °C": "no growth of Ru, with solid C favoured", "500 to 550 °C": "self-limited growth, with solid C favoured", "575 to 650 °C": "self-limited growth"}}, "one_simulated_cycle": {"about": "Cycle 14 of rev-vdW-DF2's simulation at 400 °C, on each nm². Only the largest amounts are given.", "doses": [{"dose": "Ru(MeCp)2", "gases_given_off_less_taken_up": {"H2(g)": 3.6, "Ru(MeCp)2(g)": -1.2, "HCN(g)": 0.073}, "left_after_its_purge": {"N*": 4.0, "CCHCHCHC*": 2.4, "CCHCHC*": 1.3, "CCHC*": 0.24}}, {"dose": "NH3", "gases_given_off_less_taken_up": {"H2(g)": 20, "NH3(g)": -14, "HCN(g)": 10, "N2(g)": 0.086}, "left_after_its_purge": {"N*": 5.3, "CN*": 2.4, "C*": 0.97, "CCHCHCHC*": 0.78}}, {"dose": "H2", "gases_given_off_less_taken_up": {"HCN(g)": 3.3, "H2(g)": -2.6, "CH4(g)": 0.91, "NH3(g)": 0.2}, "left_after_its_purge": {"N*": 4.0, "C*": 3.0, "CN*": 0.079}}]}, "simulated_window_up_to_400_°C": {"rev-vdW-DF2": "none", "r²SCAN+rVV10": "none", "optB88-vdW": "400 °C", "RPBE": "none", "agreement": "The functionals disagree on whether there is one.", "rev-vdW-DF2, if every adsorbate crowds every other": "none", "what the precursor's own deposition leaves of each window if its carbon can also become graphite with no barrier": {"optB88-vdW": "none"}, "self-limited growth, without the window's other conditions": {"rev-vdW-DF2": "375 to 400 °C", "r²SCAN+rVV10": "375 to 400 °C", "optB88-vdW": "350 to 400 °C", "RPBE": "none"}}}